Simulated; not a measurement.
{"formula": "ScNiGa", "space_group": "Pnma", "property": "relaxed structure and formation energy", "method": {"name": "r²SCAN", "program": "dft", "known_error": "On alloys and other crystals with few anions or none in our tests, it missed measured formation enthalpies by 0.05 eV per atom and volumes by 1.5% on average."}, "notes": ["A learned potential took the relaxation's first steps, and DFT finished it. No distortion of lower symmetry was looked for, except any that an order of spins or orbitals brings, so the crystal may be unstable against one.", "The hull is built from a list of measured and predicted phases of these elements, in the same method. Most of those were relaxed by a learned potential and then loosely by DFT, which in a few left the potential's cell as it was.", "In our tests the cohesive energies of 22 transition metals missed by 0.4 eV per atom on average, and a compound carries its elements' errors in proportion.", "The states at the Fermi level are averaged over about 0.1 eV."], "caution": "Some of these results are doubtful; see the notes after them.", "values": {"formation_energy_eV_per_atom": -0.68, "energy_above_hull_meV_per_atom": 0, "cohesive_energy_eV_per_atom": 4.52, "band_gap_eV": 0.0, "states_at_fermi_level_per_eV_per_atom": 0.58, "unenhanced_sommerfeld_coefficient_mJ_per_K2_per_mol_of_atoms": 1.36, "density_g_per_cm3": 6.18, "volume_Å3_per_atom": 15.53, "magnetic_order": "none", "dimensions_of_bonding": 3, "is_polar": false, "nearest_neighbours_Å": {"Ni–Ga": 2.42, "Sc–Ni": 2.69}, "neighbours": {"Sc": "6 Ni (5 at 2.69 to 2.86 and 1 at 3.22 Å), 6 Ga (2 at 2.88, 2 at 2.89 and 2 at 2.96 Å) and 4 Sc (2 at 3.24 and 2 at 3.52 Å)", "Ni": "4 Ga (3 at 2.42 and 1 at 2.54 Å) and 6 Sc (5 at 2.69 to 2.86 and 1 at 3.22 Å)", "Ga": "4 Ni (3 at 2.42 and 1 at 2.54 Å) and 6 Sc (2 at 2.88, 2 at 2.89 and 2 at 2.96 Å)"}, "shortest_distances_of_other_pairs_Å": {"Ga–Ga": 3.25, "Ni–Ni": 3.76}, "lowest_mixture_of_other_formulas": [{"formula": "Sc2Ni3Ga", "space_group": "P6_3/mmc", "share_of_atoms": 0.571, "formation_energy_eV_per_atom": -0.602, "structure_is_from": "OQMD"}, {"formula": "Sc3NiGa5", "space_group": "P-62m", "share_of_atoms": 0.429, "formation_energy_eV_per_atom": -0.721, "structure_is_by_analogy": true}], "energy_above_that_mixture_meV_per_atom": -27}, "structure": {"cell": {"a": 6.308, "b": 4.135, "c": 7.144}, "sites": [["Sc", "4c", 0.0147, 0.25, 0.199], ["Ni", "4c", 0.2769, 0.25, 0.9027], ["Ga", "4c", 0.1794, 0.25, 0.5754]], "relaxed_in": "r²SCAN", "before_relaxation": {"source": "a calculated one from the Open Quantum Materials Database", "space_group": "Pnma", "cell": {"a": 6.335, "b": 4.133, "c": 7.236}, "sites": [["Sc", "4c", 0.0217, 0.25, 0.1889], ["Ni", "4c", 0.2683, 0.25, 0.8899], ["Ga", "4c", 0.1658, 0.25, 0.5667]]}}, "notes_on_the_results": {"notes": ["The formation energy is relative to hcp Sc (ferromagnetic in r²SCAN, unlike the real metal; the moments lower it by about 40 meV per atom), ferromagnetic fcc Ni and α-Ga.", "Learned potentials relaxed some other structures of this formula and put them higher, and DFT didn't calculate them, so one may still be lower. The nearest is in space group C2/m, and is estimated to lie about 55 meV per atom higher.", "The relaxed crystal is itself among the listed phases, one built by analogy with a form of LuNiGa.", "No lower state came from starting with parallel or opposed spins."]}, "run_times": {"relaxation_and_ground_state": ["The learned potential PET-OMat, first guess at the structure, which DFT may not use (12 atoms): 12 s on 4 vCPUs (AMD EPYC).", "r²SCAN single point, 9 runs (12 atoms): from 21 s (54 k-points, spin-polarised) to 4.2 min (168 k-points, spin-polarised, light settings) on 4 vCPUs, summing to 15 min.", "r²SCAN single point, 3 runs (spin-polarised, light settings): from 68 s (12 atoms, 168 k-points) to 68 s (24 atoms, 96 k-points) on 16 vCPUs, summing to 3.4 min.", "r²SCAN relaxation (12 atoms, 210 k-points, 7 steps): 54 s on 16 vCPUs (Intel Xeon).", "r²SCAN single point with band energies (12 atoms, 224 k-points, bands at 220 k-points): 25 s on 16 vCPUs (Intel Xeon).", "Together these used 2.3 vCPU-hours."]}}